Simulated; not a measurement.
{"formula": "ZnNiPdO4", "space_group": "Imma", "property": "altermagnetism and spin splitting", "method": {"name": "r²SCAN+U (U = 2.4 eV on Ni)", "program": "dft", "known_error": "Its classing of a given order agreed with a second analysis for all 137 antiferromagnets in our tests, so it is as sure as the calculated order and structure."}, "notes": ["These values belong to the calculated collinear order, which may well not be the real one, and another order would have others.", "The remaining notes are on the crystal's structure and ground state.", "In our tests on oxides of divalent Mn or Ni, the gap in r²SCAN with a U was mostly too narrow, by up to 1.8 eV.", "r²SCAN+U can choose the wrong magnetic order, or give one to a crystal that really has none."], "values": {"is_altermagnet": false, "largest_spin_moment_within_a_sphere_μB": 1.68, "best_other_order_less_best_altermagnet_meV_per_magnetic_atom": -9.7}, "structure": {"cell": {"a": 5.866, "b": 6.037, "c": 8.52}, "sites": [["Zn", "4e", 0, 0.25, 0.6442], ["Ni", "4c", 0.25, 0.25, 0.25], ["Pd", "4a", 0, 0, 0], ["O", "8h", 0, 0.0194, 0.2348], ["O", "8i", 0.2287, 0.25, 0.0036]], "relaxed_in": "r²SCAN+U (U = 2.4 eV on Ni)", "starting_structure": "a calculated one from the Alexandria database"}, "ground_state": {"method": "r²SCAN+U", "program": "dft", "energy_above_hull_meV_per_atom": 0, "magnetic_order": "antiferromagnetic"}, "notes_on_the_results": {"notes": ["In the calculated order, spins are parallel out to 2.93 Å, and opposed in all of the Ni–Ni pairs at 5.22 Å and in none at 5.87 Å. The real crystal's pattern can be another.", "It isn't an altermagnet, since a translation takes one spin's atoms to the other's, which makes the two spins' bands the same at every k-point. Of the orders that were searched, the best altermagnet lies 9.7 meV per Ni higher. That compares the best order of each sort on the structure and k-points of the search's rougher runs, and so leaves out what each gains by relaxing."]}}